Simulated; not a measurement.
{"formula": "Sb4Se3S3", "space_group": "Pmc2_1", "property": "Bader charges", "method": {"name": "r²SCAN+rVV10, with Bader's analysis of the density", "program": "our DFT code", "known_error": "In our tests on over 100 crystals, our DFT code's and VASP's mean charges of an element differed by 0.01 e in the median, and by about 0.3 e at most, in perchlorates, where our DFT code's match a calculation with all the electrons."}, "notes": ["Sites are numbered by element in the order of the structure's list, and are given only where an element's atoms differ by 0.05 e or more.", "A Bader charge is not an oxidation state: in a salt it's usually smaller, and in an alloy it also counts how the atoms share the space.", "Our own script averages the atoms' charges, and gives any maximum of the density on a bond between two like atoms of a non-metal or metalloid to those atoms.", "The values leave out spin–orbit coupling.", "The remaining notes are on the crystal's structure and ground state.", "Without spin–orbit coupling, a narrow gap in r²SCAN+rVV10 of a compound of Sb, Te, Hg or Tl can be too wide as well as too narrow."], "values": {"mean_charges_e": {"Sb": 1.14, "Se": -0.68, "S": -0.84}, "charges_of_unlike_sites_e": {"Sb1": 1.17, "Sb2": 1.13, "Sb3": 1.03, "Sb4": 1.24, "Se1": -0.64, "Se2": -0.69, "Se3": -0.7}, "mean_basin_volumes_Å3": {"Sb": 22.8, "Se": 28.8, "S": 27.2}}, "structure": {"cell": {"a": 3.913, "b": 11.407, "c": 11.611}, "sites": [["Sb", "2a", 0, 0.0885, 0], ["Sb", "2a", 0, 0.2937, 0.3222], ["Sb", "2b", 0.5, 0.2098, 0.6225], ["Sb", "2b", 0.5, 0.4212, 0.9395], ["Se", "2a", 0, 0.049, 0.6869], ["Se", "2a", 0, 0.3815, 0.5285], ["Se", "2b", 0.5, 0.1233, 0.4152], ["S", "2a", 0, 0.3099, 0.8472], ["S", "2b", 0.5, 0.1968, 0.0932], ["S", "2b", 0.5, 0.4454, 0.2651]], "relaxed_in": "r²SCAN+rVV10", "starting_structure": "a calculated one from the Materials Project"}, "ground_state": {"method": "r²SCAN+rVV10", "program": "our DFT code", "energy_above_hull_meV_per_atom": 7, "magnetic_order": "none"}, "run_times": {"this_property": ["Our DFT code, r²SCAN+rVV10 single point with Bader charges (20 atoms, 90 k-points): 32 s on 16 vCPUs (AMD EPYC)."]}}